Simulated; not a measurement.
{"material": "amorphous ZrO₂", "defect": "interstitial Cu", "method": "These results are calculated by density functional theory, in the hybrid HSE06 unless a key names another functional. The film is modelled by 6 periodic cells, with no surface, which were chosen from 12 for a low energy and a wide gap. First the learned potential PET-MAD-S 1.6 quenched them from the melt at about 70 K/ps, with springs to keep hot anions from pairing. r²SCAN then aged each by keeping whichever of over 100 local disturbances lowered it, and r²SCAN+rVV10 relaxed it to zero stress. Plain r²SCAN then relaxed its atoms once more. Each site is a random hollow of a cell. The film only relaxes about the defect, and isn't melted or annealed with it, so an impurity that was there during growth may be bonded otherwise. The search can move the defect by a bond or more, and to another place at each charge. Our plane-wave PAW DFT code relaxed each charge at fixed volume and spin, first in r²SCAN (500 eV) from distorted starts and from the neighbouring charges' structures, and then in HSE06 (450 eV) from the best of those, at Γ. Spin–orbit coupling and zero-point motion are left out. Charged cells have Kumagai and Oba's correction, and vertical levels that of Gake et al., both in our own code, with the film's dielectric constants from perturbation theory in r²SCAN, at Γ in one to three of its cells.", "known_error": "In our tests, mostly on vacancies, H and main-group guests in oxides and nitrides, a site's thermodynamic level in HSE06 moved by 0.05 eV in VASP at the same structures (root mean square), by 0.2 in a cell four times as large, and by 0.2 with 60% more starts, which moved a mean of six sites by 0.1. Most hardly moved, and a few by 1 eV or more. Those starts moved HSE06's vertical levels by 0.4 eV, and formation energies in both HSE06 and r²SCAN by 0.2, apart from two sites in Si₃N₄. Where we compared them, HSE06's gaps of such cells lay from about 1.5 eV under measured ones (SiO₂ and AlN) to about 1 over (Nb₂O₅), so whether a level near an edge is in a real film's gap isn't settled.", "check_against_measurements": "In HSE06, eleven vertical levels in amorphous oxides were 0.9 eV from measured absorption, photoemission and detrapping energies (root mean square), which misses our bar of 0.6, though an absorption also has the attraction that these leave out. The error in a change was 1.2 eV, against 2.1 for predicting none. HSE06's thermodynamic levels in two silicate glasses failed against redox potentials in melts: under 80% of pairs were in order, and changes were worse than predicting none. A melt compensates each charge and these cells don't, and the errors follow the defect's charge, by about 1 eV for each unit.", "definitions": "A level is the Fermi level at which two relaxed charges are equal in energy, whatever barrier lies between them. A vertical level keeps the atoms of its first charge, and has no attraction between electron and hole. Each method's edges are its own highest filled and lowest empty levels of the same cell with nothing added. They can be tail states, and they and the film's own traps can lie on the miscoordinated atoms that a fast quench leaves. U is the level at which a charge gains an electron less that at which it loses one. It is given only at sites where every carrier is on or beside the defect, and the spin on the Cu changes in both steps with no bond between anions made or broken, so its mean needn't be the difference of the mean levels. A carrier counts as spread if under about half of it lies in a sphere of 15 atoms' volume. So small a cell can't hold a shallow, hydrogen-like state. A state with no unpaired electron is spin-restricted. Each method has its own state of each charge, which is the lowest that it found, except that one with a spread carrier has to be 0.7 eV lower to count, and one with a carrier trapped elsewhere 0.5 eV. Charges that weren't tried can be lower, as the film itself can trap further carriers. A bond is any contact within 0.45 Å of the covalent radii's sum that no third atom bridges at over 80°. Formation energies have the Fermi level at the method's own valence edge, and exchange atoms with fcc Cu. They leave out what the glass itself gained, where undoing the defect shows a gain. If the Cu held all the change, its formal valence would be the charge. An atom's spin or share is that in its Voronoi cell.", "charges_tried": ["+3", "+2", "+1", "0", "−1"], "site": "2 of 6", "place_angstrom": [5.22, 1.93, 1.28], "the_host_cells_atoms_by_number_of_bonds_in_r2scan": {"O": {"2": 3, "3": 43, "4": 26}, "Zr": {"5": 1, "6": 15, "7": 16, "8": 4}}, "structure_before_relaxing_made_from_the_r2scan_host": {"lattice_angstrom": [[10.861, 0.151, -0.11], [0.15, 10.76, 0.045], [-0.113, 0.045, 11.464]], "positions_angstrom": {"O1": [0.73, 4.31, 7.29], "O2": [6.19, 6.11, 2.67], "O3": [8.78, 1.59, 7.95], "O4": [4.35, 8.71, 2.46], "O5": [4.2, 3.57, 3.59], "O6": [9.13, 3.8, 9.23], "O7": [7.6, 9.47, 9.8], "O8": [1.07, 7.69, 3.89], "O9": [5.86, 8.81, 6.15], "O10": [7.68, 1.45, 10.52], "O11": [7.83, 4.8, 4.19], "O12": [6.76, 4.52, 10.33], "O13": [4.13, 9.44, 11.27], "O14": [4.54, 1.29, 11.32], "O15": [1.92, 7.58, 10.97], "O16": [0.41, 2.26, 9.18], "O17": [2.06, 2.89, 0.31], "O18": [6.11, 3.83, 1.19], "O19": [1.89, 5.22, 5.14], "O20": [6.24, 3.5, 5.52], "O21": [0.19, 0.56, 0.43], "O22": [4.6, 7.07, 7.99], "O23": [7.41, 7.14, 4.8], "O24": [0.77, 10.2, 3.79], "O25": [3.66, 10.44, 4.67], "O26": [0.07, 10.2, 6.84], "O27": [3.08, 10.4, 7.68], "O28": [3.69, 4.33, 6.91], "O29": [3.76, 1.9, 5.94], "O30": [10.2, -0.07, 9.42], "O31": [2.92, 2.02, 8.66], "O32": [1.68, 2.32, 4.25], "O33": [6.6, 6.89, 9.81], "O34": [0.8, 1.76, 6.66], "O35": [5.22, 6.02, 5.3], "O36": [10.17, 5.62, 4.28], "O37": [10.24, 1.79, 2.98], "O38": [8.07, 9.63, 7.39], "O39": [2.84, 6.3, 2.16], "O40": [9.06, 10.29, 1.9], "O41": [8.75, 6.04, 10.92], "O42": [6.71, 9.46, 3.83], "O43": [2.85, 5.44, 9.22], "O44": [2.15, 10.86, 10.16], "O45": [7.63, 2.49, 3.04], "O46": [9.8, 7.99, 6.16], "O47": [0.65, 5.04, 10.47], "O48": [8.58, 4.92, 1.79], "O49": [0.96, 8.74, 9.03], "O50": [7.55, 6.92, 7.42], "O51": [1.6, 6.89, 7.17], "O52": [6.26, 4.65, 7.89], "O53": [5.37, 1.07, 2.92], "O54": [9.03, 4.99, 6.86], "O55": [10.57, 6.73, 1.85], "O56": [10.1, 6.87, 8.51], "O57": [10.09, 3.06, 0.39], "O58": [6.09, 0.96, 6.67], "O59": [9.24, 8.35, 3.64], "O60": [0.41, 4.04, 2.4], "O61": [6.71, 10.44, 1.16], "O62": [7.72, 7.58, 1.28], "O63": [10.16, 8.82, 0.2], "O64": [8.83, 10.87, 4.72], "O65": [4.8, 6.33, 11.43], "O66": [9.67, 2.81, 5.3], "O67": [4.3, 3.73, 10.22], "O68": [3.55, 7.81, 4.91], "O69": [1.77, 8.99, 1.58], "O70": [2.76, 0.76, 2.15], "O71": [5.67, 1.89, 8.96], "O72": [5.43, 10.08, 8.53], "Zr73": [6.92, 5.76, 0.53], "Zr74": [5.48, 7.71, 4.08], "Zr75": [2.1, 3.29, 6.04], "Zr76": [3.45, 6.35, 6.39], "Zr77": [9.7, 1.86, 10.3], "Zr78": [2.2, 3.52, 9.95], "Zr79": [5.98, 2.73, 10.94], "Zr80": [10.01, 8.99, 7.95], "Zr81": [4.66, 10.47, 6.44], "Zr82": [8.51, 6.56, 3.11], "Zr83": [-0.11, 6.03, 6.3], "Zr84": [7.44, 0.43, 2.96], "Zr85": [0.94, 1.93, 1.68], "Zr86": [8.24, 5.58, 8.99], "Zr87": [4.92, 5.52, 9.45], "Zr88": [8.14, 9.26, 0.3], "Zr89": [8.09, 9.03, 5.37], "Zr90": [9.41, 3.56, 3.41], "Zr91": [4.7, 10.61, 1.38], "Zr92": [6.38, 8.25, 8.31], "Zr93": [7.22, 0.53, 8.55], "Zr94": [1.25, 6.65, 9.27], "Zr95": [5.25, 2.88, 7.09], "Zr96": [7.05, 5.39, 6.02], "Zr97": [2.51, 9.1, 3.61], "Zr98": [10.63, 8.91, 2.32], "Zr99": [10.33, 5.08, 0.46], "Zr100": [10.6, 0.93, 4.9], "Zr101": [3.9, 0.38, 9.58], "Zr102": [9.94, 3.18, 7.4], "Zr103": [0.9, 9.53, 11.03], "Zr104": [3.56, 7.54, 0.77], "Zr105": [1.12, 0.43, 8.23], "Zr106": [6.09, 3.96, 3.24], "Zr107": [1.28, 5.77, 3.23], "Zr108": [3.61, 1.68, 3.81], "Cu109": [5.22, 1.93, 1.28]}}, "gap_in_hse06_ev": 5.35, "gap_in_r2scan_ev": 4.2, "levels": [{"charges": "+3/+2", "above_valence_edge_in_hse06_ev": 0.76, "below_conduction_edge_in_hse06_ev": 4.59, "above_valence_edge_in_r2scan_ev": 0.54}, {"charges": "+2/+1", "above_valence_edge_in_hse06_ev": 2.47, "below_conduction_edge_in_hse06_ev": 2.88, "above_valence_edge_in_r2scan_ev": 1.64}, {"charges": "+1/0", "above_valence_edge_in_hse06_ev": 4.89, "below_conduction_edge_in_hse06_ev": 0.46, "above_valence_edge_in_r2scan_ev": 3.95, "notes_on_hse06": ["Here the spin changes on the atoms beside the Cu, and hardly on the Cu itself."]}, {"charges": "0/−1", "above_valence_edge_in_hse06_ev": 4.28, "below_conduction_edge_in_hse06_ev": 1.07, "above_valence_edge_in_r2scan_ev": 3.56, "notes_on_hse06": ["Here a carrier lies mainly on the film's atoms beyond the defect's first neighbours at charge −1, in a trap that the film has anyway or that the defect made."]}, {"charges": "+1/−1", "above_valence_edge_in_hse06_ev": 4.58, "below_conduction_edge_in_hse06_ev": 0.76, "above_valence_edge_in_r2scan_ev": 3.76, "notes_on_hse06": ["Here a carrier lies mainly on the film's atoms beyond the defect's first neighbours at charge −1, in a trap that the film has anyway or that the defect made."]}], "vertical_levels": [{"from_charge": "+3", "to_charge": "+2", "above_valence_edge_in_hse06_ev": 1.99, "below_conduction_edge_in_hse06_ev": 3.36}, {"from_charge": "+2", "to_charge": "+3", "above_valence_edge_in_hse06_ev": -0.42, "below_conduction_edge_in_hse06_ev": 5.77, "notes_on_hse06": ["Here it lies within the valence band."]}, {"from_charge": "+2", "to_charge": "+1", "above_valence_edge_in_hse06_ev": 4.22, "below_conduction_edge_in_hse06_ev": 1.13}, {"from_charge": "+1", "to_charge": "+2", "above_valence_edge_in_hse06_ev": 0.88, "below_conduction_edge_in_hse06_ev": 4.47}], "u_by_charge_in_hse06_ev": {"+2": 1.7}, "states_in_hse06": [{"charge": "+3", "unpaired_electrons": 0, "carriers": "on or beside the defect", "lowest_of_the_charges_tried_at_fermi_levels": "below 0.76 eV", "formation_energy_in_r2scan_ev": -4.22, "correction_included_in_hse06_ev": 1.25, "bonds_of_the_added_Cu": "O at 1.83, O at 1.84, O at 1.86, O at 1.87 Å", "other_minima": [{"uncorrected_energy_over_this_in_hse06_ev": 0.56, "unpaired_electrons": 2}], "unpaired_electrons_tried_in_either_method": [0, 2], "starts": {"HSE06": 2, "r²SCAN": 19}, "largest_force_ev_per_angstrom": 0.029, "relaxed_positions_of_atoms_that_moved_over_0.15_angstrom": {"O5": [4.19, 3.52, 2.88], "O7": [7.96, 9.33, 9.63], "O10": [7.79, 1.32, 10.52], "O14": [4.7, 1.28, 11.31], "O17": [2.39, 3.12, 0.61], "O18": [5.96, 3.79, 1.14], "O20": [6.03, 3.56, 5.35], "O21": [0.34, 0.61, 0.44], "O26": [-0.09, 10.19, 6.92], "O31": [3.17, 2.2, 8.81], "O32": [1.86, 2.56, 4.1], "O38": [7.99, 9.69, 7.28], "O39": [2.78, 6.2, 2.05], "O57": [10.32, 3.06, 0.34], "O67": [4.24, 3.77, 10.67], "O71": [5.83, 2.06, 8.94], "Zr79": [6.21, 2.61, 10.82], "Zr80": [9.83, 8.95, 8.15], "Zr100": [10.5, 0.83, 4.99], "Zr106": [6.25, 3.93, 3.24], "Cu109": [4.13, 3.63, 1.03]}}, {"charge": "+2", "unpaired_electrons": 1, "carriers": "on or beside the defect", "lowest_of_the_charges_tried_at_fermi_levels": "above 0.76 eV and below 2.47 eV", "formation_energy_in_r2scan_ev": -3.68, "correction_included_in_hse06_ev": 0.69, "bonds_of_the_added_Cu": "O at 1.97, O at 1.99, O at 2.00, O at 2.00 Å", "atoms_with_most_spin": [{"atom": "Cu109", "spin": 0.72}], "other_minima": [{"uncorrected_energy_over_this_in_hse06_ev": 0.26, "unpaired_electrons": 1}], "unpaired_electrons_tried_in_either_method": [1], "starts": {"HSE06": 2, "r²SCAN": 10}, "largest_force_ev_per_angstrom": 0.053, "relaxed_positions_of_atoms_that_moved_over_0.15_angstrom": {"O5": [4.25, 3.52, 3.04], "O7": [7.92, 9.36, 9.65], "O17": [2.28, 3.06, 0.53], "O20": [6.1, 3.56, 5.39], "O26": [-0.06, 10.21, 6.93], "O31": [3.06, 2.13, 8.78], "O32": [1.84, 2.54, 4.13], "O39": [2.78, 6.16, 2.02], "O67": [4.26, 3.8, 10.56], "O71": [5.76, 2.02, 8.94], "Zr79": [6.14, 2.66, 10.85], "Zr80": [9.85, 8.97, 8.13], "Zr106": [6.25, 3.93, 3.22], "Cu109": [4.05, 3.71, 1.07]}}, {"charge": "+1", "unpaired_electrons": 0, "carriers": "on or beside the defect", "lowest_of_the_charges_tried_at_fermi_levels": "above 2.47 eV and below 4.58 eV", "formation_energy_in_r2scan_ev": -2.05, "correction_included_in_hse06_ev": 0.27, "bonds_of_the_added_Cu": "O at 1.92, O at 1.93, O at 2.34 Å", "unpaired_electrons_tried_in_either_method": [0, 2], "starts": {"HSE06": 1, "r²SCAN": 14}, "largest_force_ev_per_angstrom": 0.045, "relaxed_positions_of_atoms_that_moved_over_0.15_angstrom": {"O5": [4.26, 3.6, 3.4], "O17": [2.19, 3.02, 0.43], "O32": [1.79, 2.46, 4.2], "O39": [2.78, 6.09, 2.02], "Cu109": [3.34, 3.84, 1.72]}}, {"charge": "0", "unpaired_electrons": 1, "carriers": "on or beside the defect", "formation_energy_in_r2scan_ev": 1.91, "bonds_of_the_added_Cu": "O at 1.94, O at 1.94, O at 2.35 Å", "atoms_with_most_spin": [{"atom": "Zr108", "spin": 0.25, "from_the_added_atom_angstrom": 2.9, "bonds": "O at 2.06, O at 2.08, O at 2.10, O at 2.13, O at 2.18, O at 2.20 Å"}, {"atom": "Zr85", "spin": 0.23, "from_the_added_atom_angstrom": 2.9, "bonds": "O at 2.06, O at 2.09, O at 2.12, O at 2.29, O at 2.33, O at 2.33, O at 2.61 Å"}, {"atom": "Cu109", "spin": 0.15}], "other_minima": [{"uncorrected_energy_over_this_in_hse06_ev": -0.43, "unpaired_electrons": 1, "carriers": "some trapped elsewhere in the film"}], "unpaired_electrons_tried_in_either_method": [1], "starts": {"HSE06": 2, "r²SCAN": 13}, "largest_force_ev_per_angstrom": 0.018, "relaxed_positions_of_atoms_that_moved_over_0.15_angstrom": {"O5": [4.23, 3.63, 3.44], "O32": [1.61, 2.21, 4.33], "O39": [2.76, 6.06, 1.99], "O70": [2.76, 0.48, 2.22], "Cu109": [3.23, 3.77, 1.78]}}, {"charge": "−1", "unpaired_electrons": 0, "carriers": "some trapped elsewhere in the film", "lowest_of_the_charges_tried_at_fermi_levels": "above 4.58 eV", "formation_energy_in_r2scan_ev": 5.47, "correction_included_in_hse06_ev": -0.04, "bonds_of_the_added_Cu": "O at 1.93, O at 1.93, O at 2.23 Å", "trapped_pairs": [{"what": "a pair of electrons", "mainly_on": [{"atom": "Zr101", "share": 0.24, "from_the_added_atom_angstrom": 5.1, "bonds": "O at 2.08, O at 2.08, O at 2.11, O at 2.18, O at 2.21, O at 2.27 Å"}, {"atom": "Zr81", "share": 0.23, "from_the_added_atom_angstrom": 6.3, "bonds": "O at 2.04, O at 2.08, O at 2.12, O at 2.19, O at 2.25, O at 2.33 Å"}, {"atom": "Zr95", "share": 0.13, "from_the_added_atom_angstrom": 5.8, "bonds": "O at 2.07, O at 2.08, O at 2.10, O at 2.17, O at 2.17, O at 2.29, O at 2.53 Å"}]}], "other_minima": [{"uncorrected_energy_over_this_in_hse06_ev": 0.77, "unpaired_electrons": 0, "carriers": "on or beside the defect"}], "unpaired_electrons_tried_in_either_method": [0], "starts": {"HSE06": 3, "r²SCAN": 13}, "largest_force_ev_per_angstrom": 0.036, "relaxed_positions_of_atoms_that_moved_over_0.15_angstrom": {"O2": [6.31, 6.0, 2.63], "O5": [4.27, 3.59, 3.32], "O7": [7.99, 9.33, 9.64], "O13": [4.1, 9.24, 11.43], "O17": [2.15, 3.03, 0.38], "O20": [6.11, 3.58, 5.45], "O26": [-0.12, 10.19, 6.91], "O29": [3.82, 1.94, 5.8], "O31": [2.98, 2.41, 8.36], "O32": [1.81, 2.5, 4.23], "O39": [2.75, 5.99, 2.03], "O44": [2.25, 10.93, 10.05], "O58": [6.29, 1.06, 6.62], "O71": [5.78, 2.02, 8.94], "Zr74": [5.43, 7.86, 4.25], "Zr80": [9.8, 8.97, 8.17], "Zr81": [4.72, 10.67, 6.48], "Zr101": [3.93, 0.72, 9.17], "Zr103": [1.03, 9.61, 11.02], "Cu109": [3.31, 3.86, 1.67]}}]}